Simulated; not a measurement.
{"formula": "Ca6N3HBr2", "space_group": "P-3m1", "property": "effective masses", "method": {"name": "r²SCAN without spin–orbit coupling or phonons, as the bare bands' conductivity masses, averaged over each edge's carriers at 300 K", "program": "The DFT code and BoltzTraP2 26.3.1", "known_error": "We have no test on bands as narrow as its holes', whose masses depend strongly on the functional, and whose real carriers often hop as small polarons, while in our tests the electrons' masses of 12 semiconductors were 8% off HSE06's."}, "notes": ["A carrier's mass is the harmonic mean over directions.", "The distance to the next band is the least at one k-point, among the states within 0.1 eV of the edge.", "Values are capped at 50 mₑ. A heavier mass is only rough, and the interpolation's noise can make it far too light.", "The remaining notes are on the crystal's structure and ground state.", "The gap in r²SCAN is typically 20 to 30% too narrow, by our tests."], "values": {"electron_mass_mₑ": 1.3, "electron_masses_by_direction_mₑ": {"in the ab plane": 1.0, "along c": 2.3}, "electron_density_of_states_mass_mₑ": 2.3, "effective_density_of_conduction_states_at_300_K_per_cm3": 8.9e+19, "conduction_bottom_at": "L", "distance_to_the_next_conduction_band_eV": 0.16, "hole_mass_mₑ": 6.6, "hole_masses_by_direction_mₑ": {"in the ab plane": 4.5, "along c": "over 50"}, "hole_density_of_states_mass_mₑ": 22, "effective_density_of_valence_states_at_300_K_per_cm3": 2.7e+21, "valence_top_at": "L", "distance_to_the_next_valence_band_eV": 0.0}, "structure": {"cell": {"a": 3.659, "c": 19.532}, "sites": [["Ca", "2c", 0, 0, 0.2908], ["Ca", "2d", "1/3", "2/3", 0.0625], ["Ca", "2d", "1/3", "2/3", 0.5843], ["N", "1a", 0, 0, 0], ["N", "2d", "1/3", "2/3", 0.3531], ["H", "1b", 0, 0, 0.5], ["Br", "2d", "1/3", "2/3", 0.8234]], "relaxed_in": "r²SCAN", "starting_structure": "a calculated one, made by putting other elements into a structure from the Materials Project or the Crystallography Open Database and relaxing it with the learned potential PET-OMat"}, "ground_state": {"method": "r²SCAN", "program": "dft", "energy_above_hull_meV_per_atom": 6, "magnetic_order": "none"}, "notes_on_the_results": {"notes": ["Holes, whose edge lies at L: 4.48 mₑ in the ab plane and 180 along c, with a harmonic mean of 6.64. Their density-of-states mass, with all bands and valleys, is 22.4 mₑ. At the edge's own wavevector, the next band lies 0.02 eV lower. Among the states within 0.1 eV of the edge, that vertical distance falls to zero."]}, "run_times": {"this_property": ["r²SCAN single point with band energies (12 atoms, 98 k-points, bands at 38 k-points): 12 s on 4 vCPUs (Intel Xeon).", "r²SCAN single point with band energies, 4 runs (12 atoms, 98 k-points): from 9 s (bands at 146 k-points) to 14 s (bands at 198 k-points) on 16 vCPUs (AMD EPYC), summing to 47 s.", "BoltzTraP2, band interpolation and Boltzmann transport (12 atoms, 9 bands, 354 irreducible k-points): 6 s on 4 vCPUs (Intel Xeon).", "Together these used 14 vCPU-minutes."]}}